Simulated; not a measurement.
{"formula": "RbTlNpBr6", "space_group": "P-31c", "property": "orbital make-up of the electronic states", "method": {"name": "r²SCAN+U (U = 1 eV on Np), with Löwdin's projections of the states", "program": "dft", "known_error": "We haven't tested it with a U on an f shell, and without a U another choice of orbitals often changes a share by 10 to 60% of itself, and typically moves a centre by 0.1 eV, or by 0.3 for an early metal's d and 0.7 for a metal's p."}, "notes": ["The DFT code projects the states on free atoms' orbitals, made orthogonal by Löwdin's method, and our own script averages over energy, so counts and shares are approximate.", "A shell's centre is the mean energy of the middle 80% of its filled states, over all its element's atoms, and its marks are the means around their 10% and 90% points. Its count includes its share of the bonds, so a formally empty shell has one too.", "Energies are from the valence-band top, and states are counted down to −12 eV, or −17 for Rb 4p, Tl 6s, Tl 6p, Np 6d and Br 4p. A shell may have gaps between its marks, so its centre is a mean and needn't be a level. Weight in a distant band can pull a mark far out, and the centre too.", "The U lowers the filled states of the shell that it acts on and raises the empty ones, so these figures depend on its size.", "In reality the 5f states of Np are much changed by spin–orbit coupling and by correlation, which are left out, so their figures are only a rough guide.", "The shares of the highest filled and the lowest empty state are means over any states that are degenerate with them. Those within 0.3 eV can differ, since a flatter band nearby can outweigh that state.", "The rest of the states lies in shells that aren't named, such as most elements' outer s, or in no orbital, as between the atoms. Most metals' empty p shells aren't projected on, so their neighbours' counts and shares take in part of that weight.", "The d shell of Np is wide enough to take in part of the neighbours' states, so its weight in the filled states can be too high.", "These states are calculated without spin–orbit coupling, which would split Br 4p, Rb 4p and Tl 6p.", "The remaining notes are on the crystal's structure and ground state.", "The ground state's moments on neptunium are the spins alone, without the orbital moments that spin–orbit coupling brings. The real moments on neptunium, and their order, may be quite different, or they may vanish.", "r²SCAN+U can choose the wrong magnetic order, or give one to a crystal that really has none."], "caution": "The crystal's structure or ground state is in some doubt; see the notes after the results.", "structure": {"cell": {"a": 8.243, "c": 12.578}, "sites": [["Rb", "2c", "1/3", "2/3", 0.25], ["Tl", "2b", 0, 0, 0], ["Np", "2d", "2/3", "1/3", 0.25], ["Br", "12i", 0.061, 0.3875, 0.6231]], "relaxed_in": "r²SCAN+U (U = 1 eV on Np)", "starting_structure": "a calculated one from the Alexandria database"}, "values": {"filled_shells": {"Rb 4p": {"electrons_per_atom": 6.0, "centre_eV": -9.31, "lower_mark_eV": -9.3, "upper_mark_eV": -9.3}, "Tl 6s": {"electrons_per_atom": 2.0, "centre_eV": -3.38, "lower_mark_eV": -4.2, "upper_mark_eV": -0.4}, "Tl 6p": {"electrons_per_atom": 0.7, "centre_eV": null, "lower_mark_eV": null, "upper_mark_eV": -1.0}, "Np 6d": {"electrons_per_atom": 2.2, "centre_eV": null, "lower_mark_eV": null, "upper_mark_eV": -1.5}, "Np 5f": {"electrons_per_atom": 3.8, "centre_eV": -1.1, "lower_mark_eV": -1.7, "upper_mark_eV": -0.3}, "Br 4p": {"electrons_per_atom": 5.4, "centre_eV": -1.31, "lower_mark_eV": -2.4, "upper_mark_eV": -0.4}}, "shares_within_0.3_eV_of_the_valence_band_top_percent": {"Br 4p": 74, "Np 5f": 18, "Tl 6s": 6, "Np 6d": 1, "the rest": 1}, "shares_within_0.3_eV_of_the_conduction_band_bottom_percent": {"Np 5f": 83, "Br 4p": 15, "Tl 6p": 1, "the rest": 1}, "shares_of_the_highest_filled_state_percent": {"Br 4p": 77, "Tl 6s": 20, "Np 5f": 3, "the rest": 1}, "shares_of_the_lowest_empty_state_percent": {"Np 5f": 86, "Br 4p": 10, "Tl 6p": 2, "the rest": 2}, "other_spins_edge_below_the_valence_band_top_eV": 0.03, "other_spins_edge_above_the_conduction_band_bottom_eV": 0.83, "top_and_bottom_have_opposite_spins": true}, "ground_state": {"method": "r²SCAN+U", "program": "dft", "energy_above_hull_meV_per_atom": 38, "magnetic_order": "ferromagnetic", "kind_of_order_is_decided_in_this_method": false}, "notes_on_the_results": {"notes": ["Part of Tl 6p lies far down, among the s bands, which pull its lower mark down to −13.5 eV, and can pull its centre too, which comes out at −3.69 eV, so neither is given as a value.", "Part of Np 6d lies far down, among the s bands, which pull its lower mark down to −13.6 eV, and can pull its centre too, which comes out at −3.58 eV, so neither is given as a value.", "The highest energy at which Rb 4p holds most of the states is −9.29 eV, and the next band begins 5.05 eV above that.", "The remaining notes are on the crystal's structure and ground state.", "The magnetic order is undecided, since the lowest states are too close to rank with confidence. The spins lie 7.9 Å or more apart and hardly couple, so they would be paramagnetic at all but the lowest temperatures.", "The gap depends on the order: in r²SCAN+U and on the same k-points, another state, with opposed spins and no net moment, has a gap that is 0.05 eV wider.", "The electrons with a U may settle in several states, and this is the lowest that a search found in this cell."]}, "run_times": {"this_property": ["r²SCAN+U single point with density of states (18 atoms, 48 k-points, 320-point k-mesh for the density of states, spin-polarised): 1.8 min on 16 vCPUs (Intel Xeon)."]}}